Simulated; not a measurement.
{"what": "The passage of one Mn atom through monolayer 1H-MoSe₂ with one Mo vacancy.", "series": ["Metals through monolayer 1H-MoSe₂ with one Mo vacancy (the metal changes)", "Mn through openings in monolayer 1H-MoSe₂ (the opening changes)", "Mn through sheets with one metal vacancy (the sheet changes)"], "method": "Plane-wave PAW DFT in our DFT code, with a smooth cutoff about 480 eV, Gaussian smearing of 0.01 eV, a dipole correction and a search for lower electronic states at each minimum and top. Structures, and every value that names no other method, are from r²SCAN+rVV10 on Γ alone, at its own lattice constant. The values of HSE06+rVV10, rev-vdW-DF2, RPBE are single points at those structures, and not their own minima or saddles. HSE06's rVV10 has our DFT code's own fitted damping. RPBE has no dispersion. Each value under energies includes the change that r²SCAN+rVV10 gave on a Γ-centred 3×3 k-mesh. The periodic cell is neutral, with one guest, and the sheet free-standing, with no substrate, metal film or field. Energies are static, with no zero-point or thermal terms, and with collinear spin and no spin–orbit coupling.", "search": "The learned potential PET-MAD-S 1.6 proposed the structures: it dropped the atom on up to ten spots of each face (or of one, where they're alike) and put it at 16 random places in the sheet, all within 2.5 Å of the defect's middle. The minima and tops given here were then relaxed in r²SCAN+rVV10, with every atom free and the cell fixed, the tops by a climbing elastic band. The atom was also dropped into the widest channel in r²SCAN+rVV10 itself. The path is the lowest over all those hops, which may be joined through copies by symmetry. Hops that looked far lower than the highest weren't climbed. No path was tried on which the atom stays behind in place of one of the sheet's, so a lower route may exist.", "lab_check": "The barriers are unchecked, as we found no measured one for a metal's passage through a known opening. Against related measurements, mostly on supported sheets or bulk crystals, r²SCAN+rVV10 missed two of our marks. Taking a top under the free atom's energy plus 0.3 eV as passable, it gave 4 of 5 reported outcomes (3 of them inferred with DFT's help), but not the only one that was blocked, Au at bilayer silica. For K on graphene it gave a binding 46% (0.46 eV) stronger, and a height just over 7% lower, than those on graphite, against marks of 25% and 7%. It met our marks on 6 bond lengths in graphene's holes (1.2% off on average; 4 are EXAFS fits of N-doped carbon powders) and on adatoms' sites and magnetism (5 of 6 right, but not Co's site).", "known_errors": "The search can miss a lower path or minimum. A second one, with other random starts and twice the effort, moved 5 of 58 random cases' barriers by over 0.1 eV: one down by 0.4 eV (53%), and four up by 8 to 14%. Another learned potential led DFT to a barrier over 0.1 eV lower in 2 of 27 (by 4 to 5%), and to such a deeper minimum in 1 of 28 (by 7% of its binding). Cells about twice as large moved 10 barriers by 0.05 eV on average (1.5% of their mean, but 45% of the smallest), and their binding energies by up to 7%, though the cases that depend most on the k-mesh weren't among them. In 4 cases VASP, on the same structures, differed by up to 0.02 eV in the barrier (at most 8%) and up to 0.13 eV in the binding energy (29% of that one).", "definitions": "A minimum counts if the guest has pulled none of the sheet's atoms from its place and lies within 3.3 Å of the defect's axis, or else only where no other was found. A landing is the lowest such one that an atom dropped from that side relaxed into, which can lie within the sheet, or at which the proposed paths stopped at over 2.2 Å from the middle on that side, if the way from there has the same top. A barrier is the path's top over that landing, so it leaves out the energy to get away again afterwards. The binding energy is the free atom's and the empty sheet's, less that of the deepest minimum that counts, which needn't lie on the path. A height is over the sheet's middle plane, as that lies about the atom. The solid metal is Mn started in its antiferromagnetic γ form, which in r²SCAN+rVV10 slides to bcc.", "empty_sheet": {"cell": "Mo26Se54", "unstrained_lattice_constant_A": 3.304, "faces_are_alike": true, "widest_straight_channel_radius_to_the_nuclei_A": 1.9, "cell_moment_muB": {"r²SCAN+rVV10": 4.0, "HSE06+rVV10": 4.0, "rev-vdW-DF2": 4.0, "RPBE": 4.0}, "highest_filled_and_lowest_empty_level_from_the_upper_vacuum_eV": {"r²SCAN+rVV10": [-5.33, -4.96], "HSE06+rVV10": [-5.62, -4.79]}, "about": "This is the lowest form that was found from starts near the plain cut. One whose atoms have hopped to other sites could be lower.", "largest_move_as_the_opening_relaxed_A": 0.11}, "free_atom_moment_muB": {"r²SCAN+rVV10": 5.0, "HSE06+rVV10": 5.0, "rev-vdW-DF2": 5.0, "RPBE": 5.0}, "outcome": "From above the atom relaxes as far as it does from below, so no barrier was found on the way in. What holds it back is the depth of its minimum. In r²SCAN+rVV10 the opening holds the atom 6.9 eV more tightly than the perfect sheet does, so getting away costs more than passing.", "energies": {"barrier_from_above_eV": {"r²SCAN+rVV10": 0.0}, "binding_energy_eV": {"r²SCAN+rVV10": 7.81, "HSE06+rVV10": 7.13, "rev-vdW-DF2": 8.27, "RPBE": 7.43}, "deepest_minimum_over_the_solid_metal_eV": {"r²SCAN+rVV10": -4.35}, "deepest_minimum_over_an_adatom_on_the_perfect_sheet_eV": {"r²SCAN+rVV10": -6.93, "HSE06+rVV10": -6.46, "rev-vdW-DF2": -7.65, "RPBE": -7.26}}, "agreement": {"binding_energy": "The 4 functionals span 1.14 eV (15% of r²SCAN+rVV10's value), and agree on the sign."}, "landing_from_above": {"height_A": -0.0, "nearest_neighbours_A": {"Se": [2.42, 2.42, 2.46, 2.46, 2.46, 2.46]}, "guest_hirshfeld_moment_muB": 2.37, "guest_bader_charge_e": 0.93, "largest_move_of_a_sheet_atom_A": 0.09, "cell_moment_muB": {"r²SCAN+rVV10": 1.0, "HSE06+rVV10": 1.0, "rev-vdW-DF2": 1.0, "RPBE": 1.0}, "highest_filled_and_lowest_empty_level_from_the_upper_vacuum_eV": {"r²SCAN+rVV10": [-5.0, -4.63], "HSE06+rVV10": [-5.31, -4.48]}}, "structures": {"about": "Cartesian positions in Å, from r²SCAN+rVV10, of the guest and of 24 of the sheet's atoms about its way.", "cell": [[14.866, 8.583, 0.0], [-14.866, 8.583, 0.0], [0.0, 0.0, 17.0]], "empty": ["Mo 3.31 0.01 0.00", "Se -3.25 1.88 1.64", "Se -3.25 1.88 -1.64", "Se 1.57 -0.91 1.59", "Se 1.57 -0.91 -1.59", "Mo -1.61 2.92 0.00", "Se 0.03 1.91 1.59", "Se 0.03 1.91 -1.59", "Mo 1.69 2.92 0.00", "Se 3.31 1.91 1.66", "Se 3.31 1.91 -1.66", "Mo -1.68 -2.93 0.00", "Se 0.00 -3.82 1.66", "Se 0.00 -3.82 -1.66", "Mo 1.65 -2.88 0.00", "Se 3.30 -3.80 1.66", "Se 3.30 -3.80 -1.66", "Se -3.33 -3.84 1.67", "Se -3.33 -3.84 -1.67", "Se -4.98 -0.98 1.67", "Se -4.98 -0.98 -1.67", "Mo -3.33 -0.07 0.00", "Se -1.64 -0.98 1.59", "Se -1.64 -0.98 -1.59"], "landing_from_above": ["Mn -0.10 -0.05 0.00", "Mo 3.36 0.06 0.00", "Se -3.30 1.90 1.66", "Se -3.30 1.90 -1.66", "Se 1.59 -0.88 1.58", "Se 1.59 -0.89 -1.58", "Mo -1.65 2.87 0.00", "Se 0.03 1.82 1.58", "Se 0.03 1.82 -1.58", "Mo 1.73 2.88 0.00", "Se 3.34 1.93 1.67", "Se 3.34 1.93 -1.67", "Mo -1.69 -2.89 0.00", "Se 0.00 -3.81 1.66", "Se 0.00 -3.81 -1.66", "Mo 1.66 -2.86 0.00", "Se 3.30 -3.79 1.67", "Se 3.30 -3.79 -1.67", "Se -3.32 -3.83 1.67", "Se -3.32 -3.83 -1.67", "Se -4.98 -0.96 1.67", "Se -4.98 -0.96 -1.67", "Mo -3.35 -0.02 0.00", "Se -1.66 -0.96 1.62", "Se -1.66 -0.96 -1.62"]}, "run_times": ["relaxation with r²SCAN+rVV10 in our DFT code (3 atoms): 7 s on 8 vCPUs (AMD EPYC).", "starting structures, relaxed by the learned potential PET-MAD-S 1.6 (80 atoms): 45 s on 4 vCPUs (AMD EPYC).", "r²SCAN+rVV10 relaxations in our DFT code, with searches for lower electronic states, 25 runs (80 to 81 atoms): 198 to 1,361 s each on 16 vCPUs (AMD EPYC, Intel Xeon).", "a search for resting places and paths, by the learned potential PET-MAD-S 1.6 (81 atoms): 178 s on 8 vCPUs (AMD EPYC).", "single points in our DFT code, with searches for lower electronic states, by r²SCAN+rVV10, rev-vdW-DF2, RPBE, 3 runs (1 to 81 atoms): 38 to 2,024 s each on 16 vCPUs (AMD EPYC, Intel Xeon).", "HSE06+rVV10 single point in our DFT code, started from r²SCAN+rVV10's, with searches for lower electronic states (81 atoms): 1,880 s on 16 vCPUs (AMD EPYC).", "HSE06+rVV10 single point in our DFT code, started from r²SCAN+rVV10's, with searches for lower electronic states, 2 runs (1 to 80 atoms): 14 to 70 s each on one H200.", "r²SCAN+rVV10 relaxation of the solid metal in our DFT code (2 atoms): 13 s on 8 vCPUs (AMD EPYC)."]}